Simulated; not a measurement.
{"material": "amorphous Sn₆₂Ga₂₀Hf₁₀Si₈ oxide", "family": "amorphous oxide semiconductors", "design": {"base": "Sn", "second": "Hf", "second_percent": 10, "third": "Si", "third_percent": 8, "fourth": "Ga", "fourth_percent": 20}, "nominal_atomic_percent": {"Ga": 6.9, "Hf": 3.45, "O": 65.52, "Si": 2.76, "Sn": 21.38}, "method": "One cell of this glass, which learned potentials quenched from the melt and DFT then relaxed. One cell's values scatter about the glass's. Springs kept the hot anions from pairing. So fast a quench leaves more disorder than a real glass has, and the composition may really crystallise or unmix. VASP then calculated the cells in r²SCAN+rVV10 at one k-point, without spin. A cell counts as relaxed if no force is over 0.15 eV/Å. A learned potential proposes how the ions follow a strain or a field, and directions in which it slides are pinned. That can leave one cell's modulus a fifth too high. The moduli are Voigt's averages, an upper bound. Neighbours are counted within 1.32 times the cation's usual distance to its three nearest anions, and their means are over the cations. The mean bond length averages each kind of bond's median. The formation energy is from the elements' crystals and molecules, whose runs had their own cutoff and k-meshes, with no correction. The electrons' responses are plain r²SCAN's. ε∞ is from our DFT code, by perturbation theory on a 3×3×3 mesh, with the cells as VASP had relaxed them. The ions' part of κ is VASP's, with Born charges from a finite field at one k-point. The spectrum is VASP's, of independent electrons on a 3×3×3 mesh, with the empty bands raised by HSE06's shift. Tauc's line is fitted where α is 30,000 to 200,000 per cm, and no gap is given where it ends well below the cells' lowest transitions. The index is at 633 nm, from our DFT code's ε∞, with that spectrum's dispersion.", "check_against_measurements": {"summary": "Against measurements on dense films and bulk glasses of oxides and oxynitrides, this method's mean error, and its root-mean-square error in a change, were: density 1% low and 5% (45 cases); Young's modulus 18% low and 21% (29 cases); index 1% high and 3% (34 cases); dielectric constant κ 3% low and 37% (76 cases); Tauc gap 13% low and 23% (31 cases, and 1 with no value). Over amorphous materials of all sorts, they were 1% high and 2% for 50 bond lengths, and 1% high and 13% for 53 coordination numbers. No formation energy or thermal conductivity was compared. Those cases had ε∞ from VASP's finite field at one k-point, so the index and κ with our DFT code's ε∞ haven't been compared with measurements.", "properties": {"density": {"bar": "met", "least_change_taken_as_resolved": "12%"}, "Young's modulus": {"bar": "missed, with an error in a change of 21% (23% among films), against a bar of 11% and 64% for predicting no change", "least_change_taken_as_resolved": "26%"}, "refractive index": {"bar": "missed, with an error in a change of 4.1% among films, against a bar of 3.5% and 19% for predicting no change", "least_change_taken_as_resolved": "7%"}, "dielectric constant κ": {"bar": "missed, with an error in a change of 37% (45% among films), against a bar of 15% and 90% for predicting no change", "least_change_taken_as_resolved": "57%"}, "mean bond length": {"bar": "missed, with an error in a change of 2.7% among films, against a bar of 2% and 22% for predicting no change", "least_change_taken_as_resolved": "4%"}, "mean coordination number": {"bar": "missed, with an error in a change of 13% (15% among films), against a bar of 10% and 69% for predicting no change", "least_change_taken_as_resolved": "17%"}}}, "atoms_in_the_cell": {"Ga": 8, "Hf": 3, "O": 68, "Si": 3, "Sn": 22}, "density_g_per_cm3": 6.246, "youngs_modulus_gpa": 118.866, "mean_coordination": 5.611, "mean_bond_length_angstrom": 2.024, "formation_energy_ev_per_atom": -2.043, "static_dielectric_constant": 14.868, "refractive_index": 2.036, "tauc_gap_ev": 2.795, "bulk_modulus_gpa": 114.154, "shear_modulus_gpa": 44.806, "electronic_dielectric_constant": 3.991, "hse06_gap_between_levels_at_gamma_ev": 2.576, "failures": [], "structure_from_the_learned_potential": {"cubic_cell_side_angstrom": 10.924, "positions_angstrom": {"Ga": [[4.666, 6.898, 10.033], [2.773, 8.516, 2.054], [1.165, 5.159, 9.329], [7.994, 10.403, 10.797], [10.576, 1.333, 0.144], [5.488, 0.386, 10.126], [6.757, 5.164, 0.095], [4.234, 5.783, 6.937]], "Hf": [[4.247, 2.71, 3.521], [1.963, 8.548, 10.126], [4.514, 6.475, 3.891]], "O": [[3.384, 6.713, 0.46], [3.094, 5.592, 5.358], [0.106, 1.597, 4.262], [2.554, 4.169, 10.144], [3.491, 4.135, 7.413], [3.964, 2.498, 5.504], [2.682, 6.937, 3.14], [9.099, 6.466, 9.072], [9.301, 2.615, 10.22], [5.347, 10.797, 8.321], [3.948, 0.744, 2.871], [10.041, 4.085, 3.39], [0.635, 7.743, 4.681], [4.277, 1.582, 10.648], [5.817, 2.625, 8.159], [6.569, 6.746, 2.74], [10.814, 7.98, 7.056], [5.966, 8.537, 7.364], [10.35, 9.568, 3.166], [6.237, 0.245, 5.797], [5.098, 4.27, 0.091], [2.555, 9.618, 3.606], [7.199, 1.107, 10.117], [10.531, 0.409, 8.063], [10.584, 2.895, 1.176], [1.061, 5.028, 7.491], [1.114, 0.901, 2.03], [2.216, 9.896, 8.492], [6.042, 2.121, 3.848], [5.549, 5.912, 5.591], [8.278, 8.683, 0.986], [0.953, 2.214, 6.783], [9.624, 10.814, 0.648], [1.326, 1.171, 10.322], [5.235, 8.262, 4.86], [2.925, 2.82, 1.711], [9.046, 3.86, 7.806], [8.723, 2.471, 5.342], [8.52, 1.937, 2.863], [10.747, 8.835, 10.142], [7.701, 5.944, 6.977], [8.184, 1.064, 7.456], [3.311, 1.707, 8.212], [4.025, 8.494, 9.474], [8.391, 4.722, 1.0], [10.043, 6.825, 2.327], [7.628, 4.409, 3.891], [3.765, 10.519, 6.027], [1.574, 6.917, 9.227], [6.493, 10.108, 3.171], [7.363, 4.55, 9.396], [8.449, 8.722, 6.782], [0.626, 5.224, 5.088], [1.367, 4.85, 1.997], [6.258, 6.957, 0.076], [4.582, 8.415, 2.465], [0.376, 10.338, 5.669], [4.878, 5.674, 8.707], [8.15, 9.568, 9.14], [6.168, 9.98, 0.29], [1.16, 8.113, 1.207], [3.156, 7.472, 6.948], [4.432, 4.723, 2.81], [8.817, 10.671, 5.16], [8.459, 7.433, 4.568], [2.231, 3.207, 4.112], [10.679, 4.927, 10.439], [2.924, 9.871, 0.645]], "Si": [[8.371, 5.278, 8.236], [9.688, 3.941, 0.241], [8.741, 3.204, 3.88]], "Sn": [[4.773, 1.338, 6.829], [0.815, 6.214, 3.341], [10.077, 1.18, 6.189], [1.506, 0.865, 8.298], [7.434, 0.753, 4.083], [3.987, 9.184, 7.579], [10.22, 8.805, 1.3], [4.256, 3.532, 9.191], [9.904, 8.844, 5.22], [4.578, 10.026, 4.057], [0.778, 2.959, 2.824], [9.609, 8.285, 8.599], [6.893, 7.387, 5.94], [2.865, 0.918, 0.98], [7.843, 2.525, 8.758], [7.214, 10.237, 7.418], [8.391, 5.97, 3.04], [3.242, 4.775, 1.098], [0.936, 10.767, 3.785], [2.031, 3.777, 6.026], [1.325, 6.727, 6.384], [6.387, 8.458, 1.623]]}}, "structure_relaxed_by_dft": {"cubic_cell_side_angstrom": 10.904, "positions_angstrom": {"Ga": [[4.692, 6.883, 9.992], [2.764, 8.529, 2.071], [1.143, 5.128, 9.292], [7.974, 10.39, 10.793], [10.561, 1.33, 0.166], [5.467, 0.384, 10.108], [6.745, 5.152, 0.105], [4.241, 5.751, 6.913]], "Hf": [[4.24, 2.717, 3.496], [1.996, 8.451, 10.134], [4.527, 6.474, 3.874]], "O": [[3.326, 6.731, 0.39], [3.107, 5.541, 5.334], [0.081, 1.615, 4.26], [2.532, 4.158, 10.13], [3.463, 4.117, 7.434], [3.975, 2.515, 5.491], [2.695, 6.922, 3.124], [9.091, 6.482, 9.058], [9.28, 2.604, 10.213], [5.335, 10.774, 8.3], [3.94, 0.746, 2.863], [9.989, 4.11, 3.387], [0.656, 7.742, 4.689], [4.266, 1.611, 10.615], [5.801, 2.618, 8.15], [6.563, 6.743, 2.755], [10.781, 7.958, 7.03], [5.951, 8.506, 7.36], [10.362, 9.554, 3.158], [6.224, 0.23, 5.771], [5.07, 4.282, 0.085], [2.552, 9.616, 3.624], [7.181, 1.113, 10.105], [10.488, 0.348, 8.051], [10.57, 2.906, 1.183], [1.012, 4.969, 7.455], [1.1, 0.915, 2.019], [2.206, 9.834, 8.489], [6.033, 2.11, 3.824], [5.561, 5.896, 5.564], [8.266, 8.663, 0.996], [0.939, 2.185, 6.786], [9.609, 10.79, 0.674], [1.327, 1.188, 10.294], [5.243, 8.259, 4.861], [2.933, 2.828, 1.704], [9.064, 3.847, 7.807], [8.689, 2.472, 5.339], [8.496, 1.947, 2.845], [10.765, 8.821, 10.14], [7.727, 5.928, 6.946], [8.157, 1.061, 7.442], [3.291, 1.668, 8.187], [4.031, 8.482, 9.456], [8.376, 4.716, 1.011], [10.024, 6.827, 2.321], [7.577, 4.409, 3.893], [3.752, 10.507, 6.017], [1.537, 6.894, 9.112], [6.492, 10.081, 3.153], [7.37, 4.546, 9.382], [8.433, 8.731, 6.755], [0.627, 5.209, 5.062], [1.361, 4.851, 2.005], [6.247, 6.95, 0.106], [4.578, 8.395, 2.468], [0.386, 10.335, 5.664], [4.905, 5.658, 8.672], [8.131, 9.544, 9.138], [6.138, 9.964, 0.303], [1.163, 8.073, 1.221], [3.159, 7.447, 6.904], [4.428, 4.73, 2.785], [8.817, 10.661, 5.127], [8.462, 7.421, 4.559], [2.225, 3.158, 4.107], [10.645, 4.93, 10.422], [2.904, 9.865, 0.647]], "Si": [[8.386, 5.274, 8.222], [9.663, 3.936, 0.246], [8.695, 3.208, 3.88]], "Sn": [[4.765, 1.336, 6.814], [0.824, 6.233, 3.337], [10.044, 1.184, 6.188], [1.486, 0.811, 8.282], [7.427, 0.749, 4.062], [3.974, 9.156, 7.556], [10.207, 8.791, 1.301], [4.234, 3.492, 9.192], [9.901, 8.839, 5.201], [4.581, 10.02, 4.067], [0.752, 2.982, 2.837], [9.619, 8.3, 8.59], [6.896, 7.372, 5.936], [2.849, 0.933, 0.965], [7.829, 2.526, 8.743], [7.191, 10.213, 7.417], [8.389, 5.954, 3.049], [3.214, 4.795, 1.09], [0.943, 10.781, 3.785], [2.034, 3.748, 6.017], [1.314, 6.698, 6.398], [6.384, 8.454, 1.636]]}}, "run_times": ["r²SCAN response to a field in our DFT code, 4 runs (99 to 104 atoms): 30 to 42 s each on one H100."]}